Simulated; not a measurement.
{"formula": "CdIn2GeAs4", "space_group": "I-42m", "property": "lattice thermal conductivity", "of": {"temperature_K": 300}, "method": {"name": "the phonons' Boltzmann equation with three-phonon, four-phonon and isotope scattering, and wave-like tunnelling between branches, on forces from r²SCAN+rVV10", "program": "The DFT code, phono3py 4.13 and FourPhonon 1.3, with our own scripts for the force constants", "known_error": "In our test of r²SCAN near 300 K on 44 crystals that are bonded in three dimensions, it lay typically 13% above single crystals' measured values and 50% above polycrystals', and one in ten was off by a factor of 2."}, "notes": ["The crystal is taken as perfectly ordered, and any mixing of its elements on one kind of site, as in a solid solution, would usually lower the conductivity, and greatly if their masses differ widely.", "The conductivity is a mean over directions, for the perfect lattice as it is at 0 K, whether or not that survives to this temperature.", "The force constants were fitted to the forces in 140 randomly displaced supercells, without the long-range forces of Born charges, for which the crystal's gap in r²SCAN+rVV10 is too narrow.", "The strongest bonds set the cubic forces' share, which says little of a loosely held atom.", "The carriers' medians are weighted by the heat that each mode carries, and that of the free path needn't be the product of the other two. These medians follow whichever modes still carry the heat, so more scattering can raise them.", "Branches are counted from the lowest at each wavevector.", "The phonons' mesh has 1,210 wavevectors, and a listed mode's share of the heat is that of all its equivalent wavevectors together. The modes nearest Γ also stand for the longer waves that the mesh misses, so their shares, and those of the lowest frequencies, depend on the mesh. The four-phonon rates are sampled at random, so the lifetime and share of a mode that is scattered mostly that way can be far off.", "Tunnelling between branches is in the conductivity, and is left out of the shares of the heat and of the medians.", "The grains' walls are taken to scatter every phonon. The values by axis within one grain have the bulk crystal's tunnelling.", "Wavevectors q are in the reciprocal axes of the conventional cell."], "caution": "The crystal's structure or ground state is in some doubt; see the notes after the results.", "values": {"conductivity_W_per_m_K": 9.7, "conductivity_by_axis_W_per_m_K": {"a": 9.9, "b": 9.9, "c": 9.3}, "isotopically_pure_conductivity_W_per_m_K": 9.8, "conductivity_in_100_nm_grains_W_per_m_K": 3.6, "conductivity_by_axis_within_one_100_nm_grain_W_per_m_K": {"a": 3.8, "b": 3.8, "c": 3.3}, "frequency_below_which_heat_is_carried_in_100_nm_grains_cm-1": {"50%": 47, "90%": 113}, "percent_of_heat_by_the_lowest_three_branches_in_100_nm_grains": 54, "lattice_thermal_diffusivity_mm2_per_s": 6.6, "isochoric_heat_capacity_MJ_per_m3_K": 1.48, "heat_carriers": {"median_free_path_nm": 250, "median_speed_km_per_s": 2.1, "median_lifetime_ps": 110, "percent_of_heat_capacity_that_carries_half_the_heat": 0.52}, "frequency_below_which_heat_is_carried_cm-1": {"50%": 31, "90%": 77}, "percent_of_heat_by_frequency_cm-1": {"0 to 20": 26, "20 to 40": 44, "40 to 60": 14, "60 to 80": 7, "80 to 100": 3, "100 to 120": 3, "over 120": 3}, "percent_of_heat_by_branch": {"1": 31, "2": 29, "3": 20, "4": 1, "5": 3, "6": 3, "7 to 24": 12}, "modes_that_carry_the_most_heat": [{"branch": 3, "at": "q = (1/11, 0, 0)", "equivalent_wavevectors": 4, "frequency_cm-1": 20, "speed_km_per_s": 4.0, "lifetime_ps": 310, "percent_of_heat": 5.7}, {"branch": 2, "at": "q = (1/11, 0, 0)", "equivalent_wavevectors": 4, "frequency_cm-1": 13, "speed_km_per_s": 2.5, "lifetime_ps": 620, "percent_of_heat": 4.5}, {"branch": 3, "at": "q = (1/11, 0, 1/5)", "equivalent_wavevectors": 8, "frequency_cm-1": 33, "speed_km_per_s": 4.1, "lifetime_ps": 110, "percent_of_heat": 3.9}, {"branch": 1, "at": "q = (1/11, 0, 0)", "equivalent_wavevectors": 4, "frequency_cm-1": 13, "speed_km_per_s": 2.5, "lifetime_ps": 520, "percent_of_heat": 3.7}, {"branch": 2, "at": "q = (1/11, 0, 1/5)", "equivalent_wavevectors": 8, "frequency_cm-1": 20, "speed_km_per_s": 2.5, "lifetime_ps": 230, "percent_of_heat": 3.1}, {"branch": 1, "at": "q = (1/11, 0, 1/5)", "equivalent_wavevectors": 8, "frequency_cm-1": 13, "speed_km_per_s": 1.7, "lifetime_ps": 450, "percent_of_heat": 2.9}, {"branch": 3, "at": "q = (1/11, 1/11, 0)", "equivalent_wavevectors": 4, "frequency_cm-1": 31, "speed_km_per_s": 4.2, "lifetime_ps": 150, "percent_of_heat": 2.7}, {"branch": 3, "at": "q = (0, 0, 1/5)", "equivalent_wavevectors": 2, "frequency_cm-1": 22, "speed_km_per_s": 3.8, "lifetime_ps": 230, "percent_of_heat": 2.3}], "heat_capacity_weighted_anharmonic_linewidth_percent_of_frequency": 1.1, "cubic_forces_at_classical_thermal_displacements_percent_of_harmonic": 18, "four_phonon_percent_of_heat_carrying_phonons_scattering": 16, "tunnelling_percent_of_conductivity": 1}, "structure": {"cell": {"a": 6.024, "c": 11.69}, "sites": [["Cd", "2a", 0, 0, 0], ["In", "4d", 0, 0.5, 0.25], ["Ge", "2b", 0, 0, 0.5], ["As", "8i", 0.235, 0.235, 0.3811]], "relaxed_in": "r²SCAN+rVV10", "starting_structure": "a calculated one from the Alexandria database"}, "ground_state": {"method": "r²SCAN+rVV10", "program": "dft", "energy_above_hull_meV_per_atom": 6, "magnetic_order": "none"}, "notes_on_the_results": {"notes": ["The conductivity would be 21% higher without four-phonon scattering, and 1% lower in the relaxation-time approximation.", "Our own correction for the longest sound waves, which phono3py's mesh samples poorly, gives 16% of the conductivity.", "By the fitted force constants, the lowest optical mode at Γ is 47 cm⁻¹, moving the atoms mostly perpendicular to c, with 36% of its kinetic energy on Cd, 31% on As and 31% on In; and the lowest mode of the waves that double the cell, at q = (1/2, 1/2, 0), is 42 cm⁻¹, with 39% of its kinetic energy on In, 35% on As and 24% on Cd.", "A separate calculation of its harmonic spectrum, by frozen waves, found no imaginary mode at its own wavevectors.", "The remaining notes are on the crystal's structure and ground state.", "In r²SCAN+rVV10, a gap as narrow as this crystal's is often half the real one, or less."]}, "run_times": {"this_property": ["Drawing of randomly displaced supercells: 2 s on 4 vCPUs (AMD EPYC).", "r²SCAN+rVV10 single point, 144 runs: from 12 s (24 atoms, 36 k-points) to 66 s (40 atoms, 60 k-points) on 16 vCPUs, summing to 63 min.", "phono3py and FourPhonon, phonon Boltzmann transport with three-phonon scattering and randomly sampled four-phonon processes, after a fit of force constants to given forces (8 atoms, 1,210 three-phonon q-points): 2.7 min on 16 vCPUs (AMD EPYC).", "Together these used 18 vCPU-hours."]}}